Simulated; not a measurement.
{"formula": "Hf2V3Si4", "space_group": "P2_1/c", "property": "relaxed structure and formation energy", "method": {"name": "r²SCAN", "program": "dft", "known_error": "On alloys and other crystals with few anions or none in our tests, it missed measured formation enthalpies by 0.05 eV per atom and volumes by 1.5% on average. Its competing phases and elements may have used any of our builds. Put on one zero, their energies agreed within 0.13 meV per atom in nine of ten, but about one magnetic run in fifty ended in another state."}, "notes": ["A learned potential took the relaxation's first steps, and DFT finished it. No distortion of lower symmetry was looked for, except any that an order of spins or orbitals brings, so the crystal may be unstable against one.", "The values with spin–orbit coupling rest on a further run, with no atom moved. All the others leave it out.", "The hull is built from a list of measured and predicted phases of these elements, in the same method. Most of those were relaxed by a learned potential and then loosely by DFT, which in a few left the potential's cell as it was.", "In our tests the cohesive energies of 22 transition metals missed by 0.4 eV per atom on average, and a compound carries its elements' errors in proportion.", "The states at the Fermi level are averaged over about 0.1 eV.", "A label such as V1 counts that element's sites, in the structure's order.", "The formation energy is relative to hcp Hf, bcc V and diamond Si.", "Our list of phases has no other structure of this formula, so none was compared."], "structure": {"cell": {"a": 6.573, "b": 6.565, "c": 6.452, "beta": 109.58}, "sites": [["Hf", "4e", 0.3105, 0.1704, 0.4405], ["V", "2a", 0, 0, 0], ["V", "4e", 0.2476, 0.6714, 0.2527], ["Si", "4e", 0.0014, 0.1285, 0.6311], ["Si", "4e", 0.4192, 0.541, 0.6407]], "relaxed_in": "r²SCAN", "before_relaxation": {"source": "a calculated one from the Alexandria database", "space_group": "P2_1/c", "cell": {"a": 6.609, "b": 6.601, "c": 6.482, "beta": 109.57}, "sites": [["Hf", "4e", 0.3109, 0.17, 0.4411], ["V", "2a", 0, 0, 0], ["V", "4e", 0.2484, 0.6707, 0.253], ["Si", "4e", 0.0017, 0.1291, 0.6314], ["Si", "4e", 0.4185, 0.541, 0.6409]]}}, "values": {"formation_energy_eV_per_atom": -0.801, "energy_above_hull_meV_per_atom": 0, "cohesive_energy_eV_per_atom": 5.85, "band_gap_eV": 0.0, "states_at_fermi_level_per_eV_per_atom": 0.46, "unenhanced_sommerfeld_coefficient_mJ_per_K2_per_mol_of_atoms": 1.09, "density_g_per_cm3": 7.88, "volume_Å3_per_atom": 14.57, "magnetic_order": "none", "formation_energy_with_spin_orbit_eV_per_atom": -0.801, "band_gap_with_spin_orbit_eV": 0.0, "states_at_fermi_level_with_spin_orbit_per_eV_per_atom": 0.46, "dimensions_of_bonding": 3, "is_polar": false, "nearest_neighbours_Å": {"Si–Si": 2.39, "V–Si": 2.41, "Hf–Si": 2.67}, "neighbours": {"Hf": "7 Si at 2.67 to 2.82 Å, 8 V at 3.09 to 3.52 Å and 3 Hf (1 at 3.24 and 2 at 3.39 Å)", "V1": "6 Si (2 at 2.53, 2 at 2.58 and 2 at 2.61 Å), 4 V at 2.86 Å and 4 Hf (2 at 3.09 and 2 at 3.10 Å)", "V2": "6 Si at 2.41 to 2.53 Å, 2 V at 2.86 Å and 6 Hf at 3.10 to 3.52 Å [2 more V at 3.39 Å]", "Si1": "1 Si at 2.39 Å, 5 V at 2.41 to 2.58 Å and 3 Hf (1 at 2.67, 1 at 2.72 and 1 at 2.76 Å)", "Si2": "4 V at 2.43 to 2.61 Å, 1 Si at 2.45 Å and 4 Hf at 2.67 to 2.82 Å"}, "lowest_mixture_of_other_formulas": [{"formula": "V5Si3", "space_group": "I4/mcm", "share_of_atoms": 0.508, "formation_energy_eV_per_atom": -0.622, "structure_is_from": "the Materials Project"}, {"formula": "HfSi", "space_group": "Pnma", "share_of_atoms": 0.444, "formation_energy_eV_per_atom": -0.857, "structure_is_from": "the Materials Project"}, {"formula": "VSi2", "space_group": "P6_222", "share_of_atoms": 0.048, "formation_energy_eV_per_atom": -0.464, "structure_is_from": "the Materials Project"}], "energy_above_that_mixture_meV_per_atom": -82}, "notes_on_the_results": {"notes": ["The relaxed crystal is itself among the listed phases, one from Alexandria.", "No lower state came from starting with parallel or opposed spins."]}, "run_times": {"relaxation_and_ground_state": ["The learned potential PET-OMat, first guess at the structure, which DFT may not use (18 atoms): 10 s on 4 vCPUs (AMD EPYC).", "r²SCAN single point (18 atoms, 36 k-points, spin-polarised): 27 s on 4 vCPUs (AMD EPYC).", "r²SCAN single point, 12 runs: from 6 s (18 atoms, 144 k-points, light settings) to 42 s (18 atoms, 150 k-points, spin-polarised, light settings) on 16 vCPUs (AMD EPYC), summing to 4.0 min.", "r²SCAN relaxation (18 atoms, 150 k-points, 5 steps): 20 s on 16 vCPUs (AMD EPYC).", "r²SCAN single point with band energies (18 atoms, 180 k-points, bands at 258 k-points): 33 s on 16 vCPUs (AMD EPYC).", "r²SCAN single point with density of states (18 atoms, 80 k-points, 640-point k-mesh for the density of states): 23 s on 16 vCPUs (AMD EPYC).", "r²SCAN+SOC single point with density of states (18 atoms, 80 k-points, 640-point k-mesh for the density of states): 83 s on 16 vCPUs (AMD EPYC).", "Together these used 1.8 vCPU-hours."]}}